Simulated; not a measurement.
{"formula": "La2MnInS5", "space_group": "Cmc2_1", "property": "orbital make-up of the electronic states", "method": {"name": "r²SCAN, with Löwdin's projections of the states", "program": "our DFT code", "known_error": "In our tests on 61 crystals, our DFT code and VASP agreed within 0.05 eV on a centre and 1 point on a share nine times in ten, but another choice of orbitals often changes a share by 10 to 60% of itself, and typically moves a centre by 0.1 eV, or by 0.3 for an early metal's d and 0.7 for a metal's p."}, "notes": ["Our DFT code projects the states on free atoms' orbitals, made orthogonal by Löwdin's method, and our own script averages over energy, so counts and shares are approximate.", "A shell's centre is the mean energy of the middle 80% of its filled states, over all its element's atoms, and its marks are the means around their 10% and 90% points. Its count includes its share of the bonds, so a formally empty shell has one too.", "Energies are from the Fermi level, and states are counted down to −12 eV, or −17 for La 5d, In 5s, In 5p and S 3p. A shell may have gaps between its marks, so its centre is a mean and needn't be a level. Weight in a distant band can pull a mark far out, and the centre too.", "Densities of states are of both spins, and are converged to about 5%, except beside narrow peaks and in dips. Those at the Fermi level are averaged over about 0.1 eV, so beside a steep edge they take in its tail.", "The rest of the states lies in shells that aren't named, such as most elements' outer s, or in no orbital, as between the atoms. Most metals' empty p shells aren't projected on, so their neighbours' counts and shares take in part of that weight.", "The d shell of La is wide enough to take in part of the neighbours' states, so its weight in the filled states and at the Fermi level can be too high.", "The f shell of La is empty in the free atom, so its count is mixed in from other states, and its weight in the filled states and at the Fermi level depends much on the projection.", "These states are calculated without spin–orbit coupling, which would split In 5p.", "The remaining notes are on the crystal's structure and ground state.", "A non-collinear magnetic order, of which none was calculated, may be lower.", "Without a U, r²SCAN can turn an insulating sulfide or selenide with moments into a metal, as r²SCAN did GaV₄S₈ in our tests, though most such metals had no gap in HSE06 either.", "r²SCAN can give a metal moments that are too large, or that the real one lacks, and can choose the wrong order."], "caution": "The crystal's structure or ground state is in some doubt; see the notes after the results.", "values": {"filled_shells": {"La 5d": {"electrons_per_atom": 1.7, "centre_eV": null, "lower_mark_eV": null, "upper_mark_eV": -2.3}, "La 4f": {"electrons_per_atom": 0.2, "centre_eV": -3.16, "lower_mark_eV": -4.8, "upper_mark_eV": -1.0}, "Mn 3d": {"electrons_per_atom": 5.3, "centre_eV": -3.84, "lower_mark_eV": -5.5, "upper_mark_eV": -2.0}, "In 5s": {"electrons_per_atom": 1.3, "centre_eV": -4.78, "lower_mark_eV": -9.7, "upper_mark_eV": -0.1}, "In 5p": {"electrons_per_atom": 1.3, "centre_eV": null, "lower_mark_eV": null, "upper_mark_eV": -3.3}, "S 3p": {"electrons_per_atom": 4.7, "centre_eV": -4.03, "lower_mark_eV": -5.8, "upper_mark_eV": -2.4}}, "states_at_the_fermi_level_per_eV_per_atom": 0.29, "mean_states_per_eV_per_atom_in_ranges_from_the_fermi_level": {"−1.5 to 0 eV": 0.074, "−0.3 to 0 eV": 0.28, "0 to 0.3 eV": 0.33, "0 to 1.5 eV": 0.93}, "shares_at_the_fermi_level_percent": {"In 5s": 37, "S 3p": 26, "La 5d": 17, "La 4f": 6, "Mn 3d": 6, "In 5p": 1, "the rest": 8}, "states_at_the_fermi_level_per_eV_per_atom_of_its_element": {"La 5d": 0.22, "La 4f": 0.078, "Mn 3d": 0.14, "In 5s": 0.95, "In 5p": 0.03, "S 3p": 0.13}}, "structure": {"cell": {"a": 4.077, "b": 16.923, "c": 11.95}, "sites": [["La", "4a", 0, 0.1196, 0], ["La", "4a", 0, 0.1295, 0.4011], ["Mn", "4a", 0, 0.4973, 0.2131], ["In", "4a", 0, 0.196, 0.6955], ["S", "4a", 0, 0.0391, 0.6307], ["S", "4a", 0, 0.291, 0.0359], ["S", "4a", 0, 0.3018, 0.3547], ["S", "4a", 0, 0.3587, 0.6925], ["S", "4a", 0, 0.5002, 0.9106]], "relaxed_in": "r²SCAN", "starting_structure": "a calculated one from the Alexandria database"}, "ground_state": {"method": "r²SCAN", "program": "our DFT code", "energy_above_hull_meV_per_atom": 101, "magnetic_order": "antiferromagnetic"}, "notes_on_the_results": {"notes": ["Part of La 5d lies far down, among the s bands, which pull its lower mark down to −13.0 eV, and can pull its centre too, which comes out at −5.07 eV, so neither is given as a value.", "Part of In 5p lies far down, among the s bands, which pull its lower mark down to −13.8 eV, and can pull its centre too, which comes out at −6.88 eV, so neither is given as a value.", "Within 1.5 eV of the Fermi level the density of states, per eV and atom and averaged over about 0.1 eV, is highest (5.14) at the upper end of that range. Unaveraged, it is under 0.002, as in a gap or a very light band, from about −1.67 to −0.62 eV.", "The remaining notes are on the crystal's structure and ground state.", "In its magnetic order, a distortion shifts atoms by up to 0.02 Å, which is averaged out in the structure that is given."]}, "run_times": {"this_property": ["Our DFT code, r²SCAN single point with density of states (36 atoms, 75 k-points, 432-point k-mesh for the density of states, spin-polarised): 9.8 min on 16 vCPUs (AMD EPYC)."]}}